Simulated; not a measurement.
{"formula": "CsIn7S9", "space_group": "Pmmn", "property": "effective masses", "method": {"name": "r²SCAN+rVV10 without spin–orbit coupling or phonons, as the bare bands' conductivity masses, averaged over each edge's carriers at 300 K", "program": "The DFT code and BoltzTraP2 26.3.1", "known_error": "In our tests against HSE06 with spin–orbit coupling, r²SCAN's mean masses were 8% off for the electrons of 12 semiconductors and 13% off for the holes of nine, which were mostly too light."}, "notes": ["A carrier's mass is the harmonic mean over directions.", "The distance to the next band is the least at one k-point, among the states within 0.1 eV of the edge.", "Coordinates of k are in the reciprocal axes of the conventional cell.", "The remaining notes are on the crystal's structure and ground state.", "The gap in r²SCAN+rVV10 is typically 20 to 30% too narrow, by our tests."], "values": {"electron_mass_mₑ": 0.35, "electron_masses_by_direction_mₑ": {"along c": 0.3, "along a": 0.3, "along b": 0.51}, "electron_density_of_states_mass_mₑ": 0.55, "effective_density_of_conduction_states_at_300_K_per_cm3": 1e+19, "conduction_bottom_at": "near k = (0, 0, 0.31)", "distance_to_the_next_conduction_band_eV": 0.05, "hole_mass_mₑ": 2.6, "hole_masses_by_direction_mₑ": {"along c": 1.4, "along a": 3.1, "along b": 8.2}, "hole_density_of_states_mass_mₑ": 3.6, "effective_density_of_valence_states_at_300_K_per_cm3": 1.7e+20, "valence_top_at": "near k = (0.07, 0, 0.5)", "distance_to_the_next_valence_band_eV": 0.0}, "structure": {"origin_choice": 2, "cell": {"a": 3.924, "b": 24.737, "c": 9.008}, "sites": [["Cs", "2a", 0.25, 0.25, 0.121], ["In", "2b", 0.25, 0.75, 0.3461], ["In", "4e", 0.25, 0.0994, 0.4441], ["In", "4e", 0.25, 0.1185, 0.7453], ["In", "4e", 0.25, 0.5364, 0.8409], ["S", "2a", 0.25, 0.25, 0.4958], ["S", "4e", 0.25, 0.0061, 0.3301], ["S", "4e", 0.25, 0.0593, 0.9696], ["S", "4e", 0.25, 0.6324, 0.7115], ["S", "4e", 0.25, 0.6758, 0.1592]], "relaxed_in": "r²SCAN+rVV10", "starting_structure": "a calculated one from the Materials Cloud three-dimensional crystals database, as copied in the data set Massive Atomic Diversity"}, "ground_state": {"method": "r²SCAN+rVV10", "program": "dft", "energy_above_hull_meV_per_atom": 0, "magnetic_order": "none"}, "run_times": {"this_property": ["r²SCAN+rVV10 single point with band energies, 7 runs (34 atoms, 18 k-points): from 12 s (bands at 2 k-points) to 98 s (bands at 320 k-points) on 16 vCPUs (AMD EPYC), summing to 6.6 min.", "BoltzTraP2, band interpolation and Boltzmann transport (34 atoms, 12 bands, 610 irreducible k-points): 11 s on 4 vCPUs (Intel Xeon).", "Together these used 1.8 vCPU-hours."]}}